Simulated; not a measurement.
{"formula": "FeAsO4", "space_group": "P3_121", "property": "electric field gradients and quadrupole couplings", "method": {"name": "r²SCAN+U (U = 2.5 eV on Fe)", "program": "dft", "known_error": "In our tests on 74 crystals, none a known magnet or with a U, 83 quadrupole couplings lay typically 10% from the measured ones, but small ones can be far off, and in four salts with nearly degenerate d orbitals Fe's Mössbauer splittings were mostly 1.6 to 3 times too large."}, "notes": ["The gradients are for atoms at rest. Vzz is the tensor's principal value of largest size. A coupling is the size of eQVzz/h, for the isotope's tabulated quadrupole moment Q (Stone, IAEA, INDC(NDS)-0833, 2021). A site's number counts its element's sites in the structure's order.", "The gradients are those of the magnetic state, whose order, uneven filling of the orbitals or slight distortion can give a site a gradient or an asymmetry that the structure's symmetry forbids. Where it makes a site's atoms differ, the largest is given. An NQR line leaves out the hyperfine field of that order, which would split it.", "The remaining notes are on the crystal's structure and ground state.", "In our tests on oxides, the gap in r²SCAN with a U missed measured ones by 0.5 eV on average, and was about as often too wide as too narrow.", "r²SCAN+U can choose the wrong magnetic order, or give one to a crystal that really has none."], "caution": "The crystal's structure or ground state is in some doubt; see the notes after the results.", "values": {"sites": {"Fe": {"Vzz_1e21_V_per_m2": 2.32, "asymmetry": 0.74}, "As": {"Vzz_1e21_V_per_m2": -1.02, "asymmetry": 0.31, "Vzz_axis": "at 38° to its shortest bond (to O)", "isotope": "75As", "quadrupole_coupling_size_MHz": 7.64, "highest_NQR_line_MHz": 3.88}, "O1": {"Vzz_1e21_V_per_m2": 12.9, "asymmetry": 0.27, "isotope": "17O", "quadrupole_coupling_size_MHz": 7.97, "highest_NQR_line_MHz": 2.36}, "O2": {"Vzz_1e21_V_per_m2": 13.0, "asymmetry": 0.25, "isotope": "17O", "quadrupole_coupling_size_MHz": 8.02, "highest_NQR_line_MHz": 2.38}}}, "structure": {"cell": {"a": 5.134, "c": 11.617}, "sites": [["Fe", "3a", 0.4507, 0, "1/3"], ["As", "3b", 0.4467, 0, "5/6"], ["O", "6c", 0.0874, 0.6801, 0.2803], ["O", "6c", 0.1102, 0.7113, 0.7939]], "relaxed_in": "r²SCAN+U (U = 2.5 eV on Fe)", "starting_structure": "a guess, made by putting other elements into another crystal's structure, and relaxing or resizing it with learned potentials"}, "ground_state": {"method": "r²SCAN+U", "program": "dft", "energy_above_hull_meV_per_atom": 27, "magnetic_order": "antiferromagnetic"}, "notes_on_the_results": {"notes": ["By Löwdin's projections, As's p orbital along the axis of Vzz holds 0.65 electrons, and the two across it 0.65 each on average. These counts move charge from anions to cations, so they compare only between sites with like neighbours, and to about 0.03 electron. In our tests an imbalance of under 0.2 electron followed the gradient poorly.", "The remaining notes are on the crystal's structure and ground state.", "The crystal lies 27 meV per atom above another structure of this formula, one from our own calculations in space group Pbcn.", "Another structure of this formula, a measured one (COD 1544550) in space group P2_1/c, lies 24 meV per atom below the crystal."]}, "run_times": {"this_property": ["r²SCAN+U single point with electric field gradients (36 atoms, 128 k-points, spin-polarised): 40 s on 16 vCPUs (AMD EPYC).", "r²SCAN+U single point (36 atoms, 128 k-points, spin-polarised): 64 s on 16 vCPUs (AMD EPYC).", "Together these used 28 vCPU-minutes."]}}